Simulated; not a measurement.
{"formula": "NaBrO3", "space_group": "P2_13", "property": "the elastic constants, and the bulk, shear and Young's moduli", "method": {"name": "small strains, starting from the crystal as relaxed in rev-vdW-DF2", "program": "VASP 6.6.1", "run_in": "rev-vdW-DF2", "as_run": ["VASP strained the relaxed crystal, in rev-vdW-DF2."], "in_general": "The cell is strained slightly along each independent direction, its atoms are relaxed, and the elastic constants are read from the stresses, in the ground state's own method and magnetic order. The moduli are Hill's means for a dense polycrystal at 0 K. They say how a perfect crystal gives at first, and nothing of when it yields or breaks. Our DFT code, VASP or ABINIT gives the forces and stresses, and our own scripts fit the constants to them. Outside our DFT code they also relax the atoms, and they correct VASP's stress for its cutoff."}, "notes": ["VASP strained the relaxed crystal, in rev-vdW-DF2."], "structure": {"cell": {"a": 6.694}, "sites": [["Na", "4a", 0.0771, 0.0771, 0.0771], ["Br", "4a", 0.4038, 0.4038, 0.4038], ["O", "12b", 0.0081, 0.2166, 0.4002]], "relaxed_in": "rev-vdW-DF2", "starting_structure": "a measured one from the Crystallography Open Database"}, "values": {"bulk_modulus_in_GPa": 31, "shear_modulus_in_GPa": 19, "Young's_modulus_in_GPa": 47}, "notes_on_the_results": {"notes": ["Elastic constants in GPa (atoms relaxed under strains of about 1%): C₁₁ = 61.4, C₁₂ = 16.5, C₄₄ = 16.9.", "A polycrystal, by Hill's mean: bulk modulus 31.4 GPa, shear modulus 18.9 GPa, Young's modulus 47.3 GPa, Poisson's ratio 0.25."]}, "run_times": {"this_calculation": ["The learned potential PET-OMat, finite-difference Hessian to precondition DFT's relaxation, 3 runs (20 atoms): 9 to 11 s each on 4 vCPUs (AMD EPYC), summing to 31 s.", "VASP, rev-vdW-DF2 relaxation in a fixed cell for the elastic constants, 3 runs (20 atoms, 54 k-points): from 46 s (2 steps) to 4.8 min (5 steps) on 32 vCPUs (AMD EPYC), summing to 9.3 min.", "Together these used 5.0 vCPU-hours."]}}